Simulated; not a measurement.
{"material": "amorphous SiO₂/largely crystalline HfO₂ with an oxide layer of 75% Nb and 25% Mg", "family": "dipole layers between amorphous silica and largely crystalline hafnia", "design": {"dopant": "Mg", "codopant": "Nb", "share": 75}, "added_cations_1e14_per_cm2": {"Mg": 1.81, "Nb": 5.44}, "method": "Learned potentials made this structure. NEP89 quenched the two films, and PET-MAD relaxed them, and then, with every mass set to 25 u, melted the middle of the stack at 5000 K, held it at 3200 K for 4.5 ps, cooled it to 1400 K in 9 ps and then to 100 K, and relaxed it. r²SCAN at 500 eV (PAW, Γ point, dipole correction) then relaxed it for up to 12 steps, towards 0.12 eV/Å. Atoms tagged 0 stayed where the potentials put them, and those tagged 2 moved as one body. The undoped stacks' and crystalline oxides' values were calculated beforehand in the DFT code, with the same PAW files. A threshold shift is the vacuum step of a blank, which is the same stack with a layer of HfO₂, less this stack's.", "check_against_measurements": "This method missed its check: for six elements, differences between mean shifts were 0.32 V off, where 0.25 was allowed and predicting no change gives 0.44. That supports a large change's direction, and not its size. The other quantities are unchecked. No measured shift was compared for Nb.", "limits": "There is no silicon channel, gate metal or fixed charge, and the layer was put at the interface by hand. The potentials have no explicit long-range electrostatics. PET-MAD's energies favour large dipoles more than r²SCAN's do, so it probably exaggerates differences between layers. The slab's free faces can set its gap. The melt's height is fixed by an assumed volume for each oxide, which the added thickness mostly repeats.", "note": "This is one small glass. Its step scatters from glass to glass by 0.6 to 1.2 V, depending on the layer, so only the mean of many is a prediction. A state's shares are as the DFT code divides it among the atoms, and another division would give other shares.", "zero_of_the_shifts": "The blank only adds HfO₂ to HfO₂, which should shift nothing, yet its vacuum step lies 0.26 ± 0.05 V from that of the stack with no layer, for an unknown cause. So the zero of these shifts is unsure by about that much, and those from the blank were mostly more negative than the measured ones. This layer's mean shift is negative from the blank and positive from the stack with no layer, so the calculation doesn't show which way it moves a threshold.", "threshold_shift_of_all_cells_V": {"mean": -0.23, "standard_error": 0.07, "cells": 128, "mean_from_the_stack_with_no_layer": 0.035}, "r2SCAN": {"vacuum_step_hafnia_less_silica_eV": -1.713, "slab_gap_eV": 3.277, "highest_filled_state_shares": {"O": 0.96, "Si": 0.0, "Hf": 0.04, "Nb": 0.0, "Mg": 0.0}, "lowest_empty_state_shares": {"O": 0.35, "Si": 0.01, "Hf": 0.03, "Nb": 0.6, "Mg": 0.0}, "threshold_shift_V": 0.946, "largest_force_left_eV_per_angstrom": 0.074, "dopants": {"Mg": {"effective_coordination_number": 4.46, "oxygen_bond_angstrom": 2.041, "share_of_its_oxygens_on_Si": 0.0, "share_of_its_oxygens_on_Hf": 0.9}, "Nb": {"effective_coordination_number": 4.34, "oxygen_bond_angstrom": 1.891, "share_of_its_oxygens_on_Si": 0.28, "share_of_its_oxygens_on_Hf": 0.6}}, "Si_O_Si_bridges": 42, "oxygens_on_one_Si": 12, "O_O_bonds": 0}, "structure_from_the_learned_potentials": {"cell_angstrom": [10.5, 10.5, 30.0], "elements": "O Si Si O O Si Si O O Si O O O O O O Si Si O O O O O Si O O O O O Si O O Si Si Si O O O O O Si O Si O O Si O Si O O O O O O Si Si Si O Si O Si O O O O O Si Si Si O O O O O Hf O O O O O Hf O Hf O Hf O O O O Hf O O O O O Hf O Hf Hf O Hf O O Hf Hf O O O O Hf O O Hf O O Hf Hf O Hf Hf O Hf Hf O O O Hf O O O O Hf O Hf O O Hf Hf O O O O O O O Nb O O Nb O O O O O O O O O O O Nb O Mg Nb O Nb O Nb Mg", "tags": "1000100101101101111100110000111110100111001011001001100111001011001001112222122121212212112222211222212112121122122112121111112121122112221111111111111111111111111111111", "positions_angstrom": [[1.012, 2.36, 10.992], [0.858, 0.258, 6.864], [0.683, 7.931, 6.516], [0.767, 7.976, 8.146], [6.541, 1.638, 10.058], [5.648, 7.048, 6.771], [1.409, 3.101, 6.929], [5.566, 5.41, 13.104], [6.904, 7.275, 5.718], [10.147, 2.829, 11.748], [1.931, 5.898, 12.602], [8.52, 2.298, 8.392], [3.329, 1.444, 10.242], [3.736, 2.431, 12.713], [2.857, 6.079, 8.236], [1.137, 0.064, 18.682], [6.14, 1.227, 15.436], [3.805, 1.116, 11.762], [7.984, 8.042, 10.884], [2.159, 8.857, 10.273], [10.346, 3.455, 6.671], [1.143, 9.414, 5.982], [1.444, 2.905, 14.454], [8.931, 9.256, 11.376], [4.306, 6.373, 6.115], [8.108, 4.556, 7.17], [7.948, 8.412, 7.803], [8.141, 2.042, 5.918], [1.37, 8.475, 12.699], [7.706, 2.661, 9.719], [10.092, 6.76, 11.45], [1.273, 5.464, 10.119], [7.087, 5.151, 13.502], [8.178, 8.204, 6.182], [6.472, 0.236, 10.804], [1.36, 10.481, 8.387], [1.685, 6.778, 5.988], [10.426, 4.334, 12.228], [6.166, 9.556, 9.742], [0.694, 7.035, 15.142], [8.206, 0.493, 6.472], [6.148, 6.028, 7.919], [0.715, 5.612, 11.63], [6.993, 0.261, 7.567], [0.645, 10.034, 14.95], [2.618, 9.023, 11.83], [1.627, 2.932, 8.516], [8.802, 3.104, 6.995], [10.121, 9.469, 10.253], [5.395, 8.51, 7.5], [6.852, 3.969, 9.421], [8.852, 2.854, 10.81], [3.894, 6.254, 10.643], [9.749, 0.4, 6.986], [2.838, 5.842, 6.642], [2.265, 2.642, 9.959], [8.542, 6.54, 11.004], [7.898, 5.779, 12.248], [6.639, 9.308, 8.235], [1.596, 1.596, 6.296], [8.484, 2.485, 14.087], [2.412, 4.269, 6.356], [2.736, 0.056, 12.316], [5.258, 0.396, 11.851], [9.667, 7.594, 5.993], [8.064, 9.692, 5.477], [2.858, 5.458, 9.727], [0.899, 9.18, 9.237], [7.376, 5.182, 8.487], [8.404, 5.931, 9.507], [9.626, 1.971, 13.046], [3.252, 3.919, 10.092], [4.58, 6.574, 22.711], [4.25, 8.323, 24.522], [3.101, 10.074, 24.096], [7.058, 4.824, 24.476], [0.785, 3.133, 19.144], [9.503, 8.327, 24.52], [7.101, 10.077, 22.517], [0.167, 8.441, 17.225], [0.437, 1.324, 22.99], [0.72, 8.294, 20.888], [5.694, 4.823, 22.998], [8.572, 1.315, 20.554], [3.104, 3.074, 24.094], [1.806, 4.829, 24.472], [3.44, 4.922, 14.439], [7.107, 6.568, 22.515], [5.01, 9.762, 18.24], [10.028, 1.402, 19.101], [4.577, 3.074, 22.703], [4.576, 10.077, 22.712], [9.828, 6.578, 22.707], [1.805, 1.324, 24.462], [9.502, 4.829, 24.523], [4.849, 10.019, 20.241], [3.282, 8.683, 20.258], [8.357, 6.574, 24.1], [5.692, 1.326, 23.001], [9.5, 1.32, 24.518], [8.356, 3.075, 24.105], [8.773, 3.017, 18.7], [1.852, 3.078, 22.51], [2.32, 2.843, 20.377], [1.416, 6.811, 17.067], [7.107, 3.075, 22.518], [5.926, 1.203, 20.835], [9.828, 3.078, 22.714], [8.535, 7.946, 20.187], [3.877, 6.261, 12.595], [9.822, 10.074, 22.701], [7.061, 8.324, 24.468], [9.836, 4.718, 19.179], [1.852, 10.071, 22.509], [1.856, 6.574, 22.51], [7.306, 2.856, 20.329], [7.161, 6.476, 20.374], [4.246, 1.329, 24.522], [6.834, 6.292, 16.852], [3.104, 6.573, 24.098], [2.723, 8.73, 16.606], [4.523, 5.042, 19.257], [1.815, 6.574, 20.358], [5.888, 6.507, 18.791], [0.497, 5.078, 20.846], [5.973, 3.378, 18.9], [0.443, 4.828, 22.995], [7.385, 5.723, 15.013], [1.809, 8.326, 24.467], [3.279, 0.96, 20.397], [0.191, 1.574, 16.952], [8.355, 10.073, 24.098], [7.058, 1.328, 24.477], [1.783, 9.986, 20.42], [5.999, 8.465, 20.877], [4.248, 4.82, 24.517], [0.441, 8.328, 22.992], [5.69, 8.325, 22.998], [5.282, 7.484, 16.194], [8.312, 4.75, 20.542], [5.745, 4.965, 20.906], [3.049, 4.836, 20.637], [0.711, 1.311, 20.887], [0.322, 6.626, 18.819], [9.266, 8.978, 12.948], [3.377, 3.165, 14.448], [6.207, 1.545, 17.038], [3.107, 2.641, 16.349], [4.553, 9.077, 16.588], [7.562, 1.256, 14.673], [3.571, 3.224, 18.731], [3.879, 8.219, 12.442], [9.016, 9.997, 18.793], [5.237, 2.556, 15.059], [5.261, 10.351, 15.307], [8.397, 6.022, 18.244], [9.289, 3.244, 15.3], [7.938, 0.032, 11.444], [7.785, 8.136, 17.039], [5.213, 4.741, 16.947], [4.882, 2.951, 17.263], [2.883, 6.339, 18.493], [1.091, 10.169, 16.82], [9.128, 8.176, 18.312], [0.671, 4.81, 16.937], [0.229, 8.537, 14.098], [7.478, 3.563, 13.458], [0.503, 3.134, 16.046], [8.168, 9.886, 20.811]]}, "structure_after_r2SCAN": {"cell_angstrom": [10.5, 10.5, 30.0], "elements": "O Si Si O O Si Si O O Si O O O O O O Si Si O O O O O Si O O O O O Si O O Si Si Si O O O O O Si O Si O O Si O Si O O O O O O Si Si Si O Si O Si O O O O O Si Si Si O O O O O Hf O O O O O Hf O Hf O Hf O O O O Hf O O O O O Hf O Hf Hf O Hf O O Hf Hf O O O O Hf O O Hf O O Hf Hf O Hf Hf O Hf Hf O O O Hf O O O O Hf O Hf O O Hf Hf O O O O O O O Nb O O Nb O O O O O O O O O O O Nb O Mg Nb O Nb O Nb Mg", "tags": "1000100101101101111100110000111110100111001011001001100111001011001001112222122121212212112222211222212112121122122112121111112121122112221111111111111111111111111111111", "positions_angstrom": [[1.067, 2.392, 11.002], [0.858, 0.258, 6.864], [0.683, 7.931, 6.516], [0.767, 7.976, 8.146], [6.601, 1.636, 10.097], [5.648, 7.048, 6.771], [1.409, 3.101, 6.929], [5.698, 5.543, 13.029], [6.904, 7.275, 5.718], [10.198, 2.875, 11.744], [2.021, 5.928, 12.561], [8.52, 2.298, 8.392], [3.357, 1.432, 10.214], [3.763, 2.437, 12.687], [2.857, 6.079, 8.236], [1.133, 0.13, 18.622], [6.2, 1.325, 15.447], [3.829, 1.116, 11.736], [8.039, 8.05, 10.934], [2.176, 8.848, 10.241], [10.346, 3.455, 6.671], [1.143, 9.414, 5.982], [1.478, 3.089, 14.407], [8.982, 9.267, 11.425], [4.306, 6.373, 6.115], [8.108, 4.556, 7.17], [7.948, 8.412, 7.803], [8.141, 2.042, 5.918], [1.402, 8.477, 12.664], [7.738, 2.68, 9.732], [10.192, 6.788, 11.351], [1.348, 5.391, 10.118], [7.193, 5.231, 13.464], [8.178, 8.204, 6.182], [6.512, 0.229, 10.829], [1.36, 10.481, 8.387], [1.685, 6.778, 5.988], [10.482, 4.377, 12.227], [6.212, 9.555, 9.757], [1.015, 7.108, 15.059], [8.206, 0.493, 6.472], [6.148, 6.028, 7.919], [0.79, 5.632, 11.609], [6.993, 0.261, 7.567], [0.924, 10.185, 14.82], [2.635, 9.041, 11.787], [1.627, 2.932, 8.516], [8.802, 3.104, 6.995], [10.144, 9.496, 10.272], [5.395, 8.51, 7.5], [6.852, 3.969, 9.421], [8.902, 2.897, 10.802], [3.974, 6.236, 10.597], [9.749, 0.4, 6.986], [2.838, 5.842, 6.642], [2.304, 2.644, 9.938], [8.63, 6.559, 10.962], [8.061, 5.762, 12.216], [6.639, 9.308, 8.235], [1.596, 1.596, 6.296], [8.559, 2.575, 14.11], [2.412, 4.269, 6.356], [2.739, 0.072, 12.281], [5.277, 0.397, 11.853], [9.667, 7.594, 5.993], [8.064, 9.692, 5.477], [2.922, 5.43, 9.706], [0.899, 9.18, 9.237], [7.376, 5.182, 8.487], [8.415, 5.95, 9.478], [9.672, 2.033, 13.053], [3.338, 3.89, 10.023], [4.708, 6.779, 22.637], [4.378, 8.528, 24.448], [3.23, 10.279, 24.022], [7.187, 5.029, 24.402], [0.9, 3.306, 19.027], [9.631, 8.532, 24.445], [7.23, 10.282, 22.442], [0.114, 8.587, 16.917], [0.566, 1.529, 22.915], [0.826, 8.49, 20.837], [5.823, 5.028, 22.923], [8.674, 1.503, 20.469], [3.233, 3.278, 24.019], [1.935, 5.034, 24.398], [3.598, 4.995, 14.341], [7.236, 6.773, 22.44], [5.144, 9.863, 18.2], [10.115, 1.581, 19.026], [4.706, 3.279, 22.629], [4.704, 10.282, 22.637], [9.957, 6.782, 22.632], [1.934, 1.529, 24.388], [9.63, 5.034, 24.448], [4.93, 10.216, 20.173], [3.375, 8.866, 20.21], [8.486, 6.779, 24.025], [5.821, 1.531, 22.927], [9.628, 1.525, 24.443], [8.484, 3.28, 24.03], [8.889, 3.222, 18.622], [1.98, 3.283, 22.436], [2.404, 3.052, 20.298], [1.519, 7.002, 17.006], [7.236, 3.28, 22.444], [6.05, 1.381, 20.743], [9.956, 3.283, 22.64], [8.614, 8.158, 20.022], [3.967, 6.319, 12.537], [9.95, 10.279, 22.627], [7.189, 8.529, 24.394], [9.969, 4.94, 19.04], [1.98, 10.276, 22.435], [1.985, 6.778, 22.435], [7.429, 3.077, 20.233], [7.267, 6.69, 20.313], [4.375, 1.534, 24.448], [6.924, 6.446, 16.76], [3.232, 6.778, 24.023], [2.792, 8.895, 16.658], [4.63, 5.214, 19.202], [1.924, 6.792, 20.278], [6.019, 6.644, 18.712], [0.62, 5.268, 20.732], [6.071, 3.57, 18.829], [0.571, 5.033, 22.921], [7.503, 5.859, 14.946], [1.937, 8.531, 24.392], [3.37, 1.15, 20.283], [0.299, 1.705, 16.882], [8.484, 10.278, 24.024], [7.187, 1.533, 24.403], [1.871, 10.175, 20.356], [6.126, 8.683, 20.799], [4.377, 5.025, 24.442], [0.57, 8.533, 22.917], [5.819, 8.53, 22.923], [5.291, 7.566, 16.123], [8.427, 4.99, 20.401], [5.869, 5.158, 20.838], [3.17, 5.026, 20.582], [0.82, 1.514, 20.802], [0.433, 6.928, 18.747], [9.371, 9.011, 12.99], [3.417, 3.25, 14.381], [6.254, 1.68, 17.042], [3.123, 2.85, 16.313], [4.633, 9.177, 16.57], [7.644, 1.352, 14.725], [3.674, 3.394, 18.684], [3.924, 8.27, 12.374], [9.016, 10.23, 18.606], [5.259, 2.622, 15.05], [5.332, 10.449, 15.296], [8.554, 6.226, 18.039], [9.388, 3.349, 15.3], [7.96, 0.021, 11.505], [7.724, 8.345, 16.947], [5.315, 4.879, 16.85], [4.946, 3.116, 17.204], [2.989, 6.498, 18.434], [1.169, 10.322, 16.734], [9.144, 8.411, 18.134], [0.694, 4.996, 16.945], [0.369, 8.644, 14.136], [7.518, 3.629, 13.502], [0.611, 3.302, 16.04], [8.129, 10.092, 20.647]]}, "run_times": ["melt and quench of 2 cells with the learned potential PET-MAD, 64 runs (169 atoms): 3,470 to 7,090 s each on 4 vCPUs (AMD EPYC, Intel Xeon).", "r²SCAN relaxation, 128 runs (169 atoms): 114 to 1,054 s each on 16 vCPUs (AMD EPYC, Intel Xeon).", "HSE06 single point, 4 runs (169 atoms): 475 to 845 s each on 16 vCPUs (AMD EPYC, Intel Xeon)."]}